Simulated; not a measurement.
{"formula": "Tl2OsCl2F4", "space_group": "C2/m", "property": "relaxed structure and formation energy", "method": {"name": "r²SCAN", "program": "our DFT code", "known_error": "On oxides and halides in our tests, it missed measured formation enthalpies by 0.07 eV per atom and volumes by 1% on average. Its competing phases and elements may have used any of our builds. Put on one zero, their energies agreed within 0.13 meV per atom in nine of ten, but about one magnetic run in fifty ended in another state."}, "notes": ["A learned potential took the relaxation's first steps, and DFT finished it. No distortion of lower symmetry was looked for, except any that an order of spins or orbitals brings, so the crystal may be unstable against one.", "The values with spin–orbit coupling rest on a further run, with no atom moved and the spins started along c. All the others leave it out. In our tests on six compounds, our DFT code and VASP differed by 0.01 eV per atom on average in the coupling's effect on the formation energy.", "The hull is built from a list of measured and predicted phases of these elements, in the same method. Most of those were relaxed by a learned potential and then loosely by DFT, which in a few left the potential's cell as it was.", "In our tests the cohesive energies of 22 transition metals missed by 0.4 eV per atom on average, and a compound carries its elements' errors in proportion.", "Without spin–orbit coupling, which lowers free atoms of Tl, Pb, Bi and Po, the cohesive energy is too high.", "A label such as F1 counts that element's sites, in the structure's order.", "The formation energy is relative to hcp Tl, hcp Os, Cl₂ molecules and F₂ molecules.", "Our list of phases has no other structure of this formula, so none was compared.", "Its gap is called direct or indirect in the zone of the magnetic cell, which is 4 times as large as the crystal's primitive cell and folds its bands.", "With spin–orbit coupling a gap in r²SCAN is usually too narrow, so it needn't be nearer the real one than the gap without.", "The magnetic orders were compared without spin–orbit coupling, which is strong on Os, and can change which is lowest.", "r²SCAN can choose the wrong magnetic order, or give one to a crystal that really has none."], "caution": "Some of these results are doubtful; see the notes after them.", "structure": {"cell": {"a": 9.15, "b": 8.967, "c": 6.714, "beta": 132.69}, "sites": [["Tl", "4g", 0, 0.255, 0], ["Os", "2c", 0, 0, 0.5], ["Cl", "4h", 0, 0.2616, 0.5], ["F", "4i", 0.1172, 0, 0.3492], ["F", "4i", 0.2684, 0, 0.8694]], "relaxed_in": "r²SCAN", "before_relaxation": {"source": "a calculated one from the Alexandria database", "space_group": "I4/mmm", "cell": {"a": 6.687, "c": 8.918}, "sites": [["Tl", "4d", 0, 0.5, 0.25], ["Os", "2a", 0, 0, 0], ["Cl", "4e", 0, 0, 0.2628], ["F", "8h", 0.2084, 0.2084, 0]]}}, "values": {"formation_energy_eV_per_atom": -1.648, "energy_above_hull_meV_per_atom": 21, "cohesive_energy_eV_per_atom": 3.69, "band_gap_eV": 0.64, "gap_is_direct": false, "least_direct_gap_eV": 0.66, "density_g_per_cm3": 6.12, "volume_Å3_per_atom": 22.49, "magnetic_order": "antiferromagnetic", "kind_of_order_is_decided_in_this_method": true, "net_moment_μB_per_formula_unit": 0.0, "formation_energy_with_spin_orbit_eV_per_atom": -1.608, "band_gap_with_spin_orbit_eV": 0.5, "dimensions_of_bonding": 3, "is_polar": false, "nearest_neighbours_Å": {"Os–F": 1.91, "Os–Cl": 2.35, "Tl–F": 2.75}, "neighbours": {"Tl": "4 F (2 at 2.75 and 2 at 2.91 Å) and 4 Cl (2 at 3.36 and 2 at 3.38 Å)", "Os": "4 F (2 at 1.91 and 2 at 1.98 Å) and 2 Cl at 2.35 Å [OsF₄Cl₂ octahedron]", "Cl": "1 Os at 2.35 Å and 4 Tl (2 at 3.36 and 2 at 3.38 Å)", "F1": "1 Os at 1.91 Å and 2 Tl at 2.91 Å", "F2": "1 Os at 1.98 Å and 2 Tl at 2.75 Å"}, "lowest_mixture_of_other_formulas": [{"formula": "TlOsF6", "space_group": "R-3", "share_of_atoms": 0.593, "formation_energy_eV_per_atom": -2.106, "structure_is_from": "our own calculations"}, {"formula": "TlCl", "space_group": "Cmcm", "share_of_atoms": 0.222, "formation_energy_eV_per_atom": -1.178, "structure_is_from": "the Materials Project"}, {"formula": "Tl2OsCl6", "space_group": "I4/mmm", "share_of_atoms": 0.167, "formation_energy_eV_per_atom": -0.961, "structure_is_by_analogy": true}, {"formula": "Os", "share_of_atoms": 0.018}], "energy_above_that_mixture_meV_per_atom": 21}, "notes_on_the_results": {"notes": ["The crystal's relaxation began in space group I4/mmm with 9 atoms in the primitive cell, and didn't keep that symmetry.", "Through its 4 Cl and 4 F, Tl shares edges with 6 Tl and 4 Os, and corners with 4 Tl. Through its 2 Cl and 4 F, Os shares edges with 8 Tl.", "Spin–orbit coupling changes the gap by at most a third, and on average narrows the direct gaps by under a third of the least one, so the bands are taken not to be inverted by it. Its band edges weren't searched for again with spin–orbit coupling, so its gap with that may be too wide.", "Without a U, the gap in r²SCAN of a compound with moments on an open d shell can be several times too narrow."]}, "run_times": {"relaxation_and_ground_state": ["The learned potential PET-MAD, first guess at the structure, which DFT may not use (9 atoms): 10 s on 4 vCPUs (AMD EPYC).", "Our DFT code, r²SCAN single point, 11 runs (spin-polarised): from 12 s (9 atoms, 75 k-points, light settings) to 84 s (18 atoms, 54 k-points, light settings) on 4 vCPUs (Intel Xeon), summing to 6.8 min.", "Our DFT code, r²SCAN relaxation, 2 runs (9 atoms, spin-polarised): 34 s (8×8×8 k-mesh, 2 steps) and 58 s (192 k-points, 8 steps) on 16 vCPUs (Intel Xeon).", "Our DFT code, r²SCAN single point, 5 runs: from 9 s (9 atoms, 5×5×5 k-mesh, light settings) to 30 s (18 atoms, 64 k-points, spin-polarised, light settings) on 4 vCPUs (Intel Xeon), summing to 78 s.", "Our DFT code, r²SCAN single point, 5 runs (64 k-points, spin-polarised, light settings): from 10 s (18 atoms) to 80 s (36 atoms) on 16 vCPUs (Intel Xeon), summing to 3.7 min.", "Our DFT code, r²SCAN relaxation, 6 runs (spin-polarised): from 11 s (18 atoms, 108 k-points, 2 steps) to 7.9 min (36 atoms, 32 k-points, 26 steps) on 16 vCPUs (Intel Xeon), summing to 14 min.", "Our DFT code, r²SCAN single point with band energies, 3 runs (36 atoms, spin-polarised): from 52 s (16 k-points, bands at 15 k-points) to 3.8 min (60 k-points, bands at 113 k-points) on 16 vCPUs (Intel Xeon), summing to 6.2 min.", "Our DFT code, r²SCAN+SOC single point with band energies (36 atoms, 16 k-points, bands at 15 k-points): 3.4 min on 16 vCPUs (Intel Xeon).", "Together these used 8.4 vCPU-hours."]}}